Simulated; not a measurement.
{"formula": "TiOs", "space_group": "Pm-3m", "property": "Bader charges", "method": {"name": "r²SCAN, with Bader's analysis of the density", "program": "our DFT code", "known_error": "In our tests on over 100 crystals, our DFT code's and VASP's mean charges of an element differed by 0.01 e in the median, and by about 0.3 e at most, in perchlorates, where our DFT code's match a calculation with all the electrons."}, "notes": ["A Bader charge is not an oxidation state: in a salt it's usually smaller, and in an alloy it also counts how the atoms share the space.", "Our own script averages the atoms' charges, and gives any maximum of the density on a bond between two like atoms of a non-metal or metalloid to those atoms.", "Electrons between the atoms, as in an electride, count as an atom's unless the density has a maximum there.", "The values leave out spin–orbit coupling."], "structure": {"cell": {"a": 3.081}, "sites": [["Ti", "1a", 0, 0, 0], ["Os", "1b", 0.5, 0.5, 0.5]], "relaxed_in": "r²SCAN", "starting_structure": "a measured one from the Crystallography Open Database"}, "values": {"mean_charges_e": {"Ti": 1.53, "Os": -1.53}, "mean_basin_volumes_Å3": {"Ti": 8.6, "Os": 20.7}}, "ground_state": {"method": "r²SCAN", "program": "our DFT code", "energy_above_hull_meV_per_atom": 0, "magnetic_order": "none"}, "run_times": {"this_property": ["Our DFT code, r²SCAN single point with Bader charges (2 atoms, 6,750 k-points): 3 s on 4 vCPUs (AMD EPYC)."]}}